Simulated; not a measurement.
{"formula": "Ba8Se3S4", "space_group": "C2/m", "property": "magnetic moments under pressure", "method": {"name": "r²SCAN+rVV10, from cells of slightly less and more volume with the shape and atoms relaxed, at 0 K", "program": "dft", "known_error": "In our tests of r²SCAN on three strongly magnetic metals, the net moment's fall with pressure was within 12% of the measured one in two of them, but three times too small in YFe₂, and in 29 crystals whose d ln m/d ln V was 1 or more, another meta-GGA found no magnetic order in half, and typically differed by a factor of two in the rest."}, "caution": "The crystal's structure or ground state is in some doubt; see the notes after the results.", "values": {"log_moment_slope_with_log_volume": -0.94, "hydrostatic_bulk_modulus_GPa": 37.8}, "structure": {"cell": {"a": 12.936, "b": 12.938, "c": 9.133, "beta": 134.89}, "sites": [["Ba", "4g", 0, 0.2526, 0], ["Ba", "4h", 0, 0.2559, 0.5], ["Ba", "4i", 0.2586, 0, 0.5059], ["Ba", "4i", 0.2593, 0, 0.0125], ["Se", "2a", 0, 0, 0], ["Se", "4e", 0.25, 0.25, 0], ["S", "2b", 0, 0.5, 0], ["S", "2d", 0, 0.5, 0.5], ["S", "4f", 0.25, 0.25, 0.5]], "relaxed_in": "r²SCAN+rVV10", "starting_structure": "a calculated one from the Alexandria database"}, "ground_state": {"method": "r²SCAN+rVV10", "program": "dft", "energy_above_hull_meV_per_atom": 31, "magnetic_order": "ferromagnetic", "kind_of_order_is_decided_in_this_method": false}, "notes_on_the_results": {"notes": ["With 2% less and more volume (steps of 0.02 in ln V), and the shape and atoms relaxed, in the same magnetic order, the pressure changes by +0.79 and −0.72 GPa, which is a bulk modulus of 37.8 GPa. Each 1% of volume changes a by 0.33%, b by 0.33% and c by 0.34%, and the angles too.", "The integral of the spin density's size, which is 0.06 μB per atom, changes by +1.64% when squeezed and by −2.13% when stretched, so d ln m/d ln V is −0.94. The net moment changes by +0.016 and −0.020 μB per formula unit.", "The remaining notes are on the crystal's structure and ground state.", "The magnetic order is undecided, since a rougher run with opposed spins, which are slight within the atomic spheres, ended near or below parallel spins and wasn't followed up. DFT often gives a metal weak moments that the real one lacks, so this one's may not be real."]}, "run_times": {"this_property": ["r²SCAN+rVV10 relaxation in a fixed cell, 7 runs (15 atoms, 192 k-points, spin-polarised): from 47 s (1 step) to 3.3 min (3 steps) on 16 vCPUs (AMD EPYC), summing to 9.3 min."]}}